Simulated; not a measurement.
{"formula": "Y5Ir4Zn", "space_group": "P4/mmm", "property": "magnetic ground state among collinear orders", "method": {"name": "r²SCAN", "program": "dft", "known_error": "On metals with no moment on V to Ni or in an f shell in our tests, it told rightly whether a magnet has a net moment or is an antiferromagnet in 4 of 7, gave moments to 7 of 18 that have no magnetic order, and made weak magnets' moments several times too large. Its competing phases and elements may have used any of our builds. Put on one zero, their energies agreed within 0.13 meV per atom in nine of ten, but about one magnetic run in fifty ended in another state."}, "notes": ["The moments are spins alone, and a site's is that within a sphere whose radius is about 0.4 of its atom's shortest bond.", "A label such as Ir1 counts that element's sites, in the structure's order.", "The values with spin–orbit coupling rest on a further run, with no atom moved and the spins started along c. All the others leave it out."], "caution": "Some of these results are doubtful; see the notes after them.", "structure": {"cell": {"a": 3.437, "c": 17.317}, "sites": [["Y", "1a", 0, 0, 0], ["Y", "2g", 0, 0, 0.1959], ["Y", "2g", 0, 0, 0.3913], ["Ir", "2h", 0.5, 0.5, 0.0987], ["Ir", "2h", 0.5, 0.5, 0.2968], ["Zn", "1d", 0.5, 0.5, 0.5]], "relaxed_in": "r²SCAN", "starting_structure": "a calculated one from the Alexandria database"}, "values": {"magnetic_order": "antiferromagnetic", "kind_of_order_is_decided_in_this_method": false, "net_moment_μB_per_formula_unit": 0.0, "site_moments_μB": {"Ir1": [0.23, -0.23], "Ir2": [0.16, -0.16]}, "with_spin_orbit": {"sizes_of_spin_moments_μB": {"Ir": 0.22}}, "without_it_on_the_same_k_points": {"sizes_of_spin_moments_μB": {"Ir": 0.25}}, "list_of_orders": [{"order": "the ground state's order (spins opposed in all of the Ir1–Ir1 pairs at 3.42 Å, all of the Ir1–Ir2 pairs at 3.43 Å, none of the Ir1–Ir1 pairs at 3.44 Å and all of the Ir2–Ir2 pairs at 7.04 Å)", "energy_meV_per_magnetic_atom": -1.2}, {"order": "spins opposed in all of the Ir1–Ir1 pairs at 3.42 Å, all of the Ir1–Ir2 pairs at 3.43 Å, none of the Ir1–Ir1 pairs at 3.44 Å and none of the Ir2–Ir2 pairs at 7.04 Å", "energy_meV_per_magnetic_atom": -1.0}, {"order": "spins opposed in all of the Ir1–Ir1 pairs at 3.42 Å, all of the Ir1–Ir2 pairs at 3.43 Å and none of the Ir1–Ir1 pairs at 3.44 Å (0.2 μB on only 3/4 of the Ir)", "energy_meV_per_magnetic_atom": -0.2}, {"order": "spins opposed in none of the Ir1–Ir1 pairs at 3.42 Å, all of the Ir1–Ir2 pairs at 3.43 Å, none of the Ir1–Ir1 pairs at 3.44 Å and none of the Ir2–Ir2 pairs at 7.04 Å", "energy_meV_per_magnetic_atom": 0}]}, "ground_state": {"method": "r²SCAN", "program": "dft", "energy_above_hull_meV_per_atom": 54}, "notes_on_the_results": {"notes": ["By their coarse meshes of k-points, the list's energies can be several meV off.", "The magnetic order is undecided, since the lowest states are too close to rank with confidence. The values are for one of them. Spins are opposed in all of the Ir1–Ir1 pairs at 3.42 Å and in all of the Ir1–Ir2 pairs at 3.43 Å. The spins form alternating (001) layers, 3.4 to 7.0 Å apart. DFT often gives a metal weak moments that the real one lacks, so this one's may not be real.", "This is the lowest state found from 27 collinear starts. The list's distances and energies, per Ir, are from rougher runs with fewer k-points, on the structure relaxed from parallel spins. With the full k-points, and relaxed only where that promised a gain, this state lies 1.2 meV per Ir below the state whose large Ir spins are parallel. Relaxing this order promised next to no gain, so its structure is the one to which the parallel start relaxed. The list leaves out further states, from −0.1 up."]}}